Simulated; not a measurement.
{"formula": "BaLaFeO4", "space_group": "Pnma", "property": "magnetic ordering temperature, exchange couplings and magnons", "method": {"name": "r²SCAN linear response, with a classical Monte Carlo", "program": "The DFT code and UppASD 6.0.2", "known_error": "On insulators it came within a fifth of the measured ordering temperature for 10 of 16 in our first test, but within a quarter for only 3 of 11 in a second, where it gave 0.5 to 5 times the measured one."}, "notes": ["The spins are turned slightly, with all the electrons free to relax, and the energy is mapped on E = −Σ J e·e over pairs of unit vectors, so a positive J favours parallel spins.", "The magnons are from linear spin-wave theory without anisotropy.", "The response is on a k-mesh of 60 points, with 292 empty bands and a smearing of 0.05 eV.", "The response leaves out the U with which the crystal was relaxed.", "The Curie–Weiss temperature is much rougher than an ordering temperature, and can have the wrong sign where couplings compete.", "A coupling's neighbours are the number of such pairs that an atom of its first site has, on average.", "With the same couplings, quantum spins S would have mean-field and Curie–Weiss temperatures (S + 1)/S times as large as these classical ones.", "For Cr, Mn, Fe and Ni, r²SCAN's couplings are about 1.1 to 1.7 times too strong (judging by Alaei et al., arXiv:2504.15764). Classical spins order too low, which partly hides that in the temperature.", "An element's sites are numbered as they come in the structure.", "The remaining notes are on the crystal's structure and ground state.", "In our tests on oxides, the gap in r²SCAN with a U missed measured ones by 0.5 eV on average, and was about as often too wide as too narrow.", "r²SCAN+U can choose the wrong magnetic order, or give one to a crystal that really has none."], "values": {"neel_temperature_K": 93, "mean_field_temperature_K": 300, "curie_weiss_temperature_K": -314, "model_keeps_the_order": true, "magnon_bandwidth_meV": 32, "fastest_magnon_speed_km_per_s": 14, "slowest_magnon_speed_km_per_s": 4.6, "mean_spins_with_what_they_induce_μB": {"Fe": 4.87}, "chief_couplings": [{"pair": "Fe–Fe", "distance_Å": 4.21, "neighbours": 2, "spins": "opposed", "J_meV": -36.4}, {"pair": "Fe–Fe", "distance_Å": 5.04, "neighbours": 2, "spins": "parallel", "J_meV": -0.7}, {"pair": "Fe–Fe", "distance_Å": 5.49, "neighbours": 2, "spins": "opposed", "J_meV": -0.9}, {"pair": "Fe–Fe", "distance_Å": 5.96, "neighbours": 4, "spins": "opposed", "J_meV": -1.2}]}, "measured": ["Measured on BaLaFeO4 (K2NiF4 type, I4/mmm): Néel temperature 341 K."], "structure": {"cell": {"a": 7.045, "b": 5.817, "c": 10.254}, "sites": [["Ba", "4c", 0.1713, 0.25, 0.4216], ["La", "4c", 0.002, 0.25, 0.7927], ["Fe", "4c", 0.1875, 0.25, 0.0744], ["O", "4a", 0, 0, 0], ["O", "4c", 0.3514, 0.25, 0.9303], ["O", "8d", 0.2235, 0.5135, 0.6929]], "relaxed_in": "r²SCAN+U (U = 2.5 eV on Fe)", "starting_structure": "a guess, made by putting other elements into another crystal's structure, and relaxing or resizing it with learned potentials"}, "ground_state": {"method": "r²SCAN+U", "program": "dft", "energy_above_hull_meV_per_atom": 2, "magnetic_order": "antiferromagnetic"}, "notes_on_the_results": {"notes": ["In this calculation it is an insulator. The moments on O2 (0.22 μB) and O3 (0.15 μB) count as induced, and not as spins.", "All of one atom's couplings add up to: Fe +77.5 meV. In such a sum each counts as positive where it favours this order. The model fades them out between 7 and 14 Å, and each sum is of the faded ones, though the chief couplings are given whole. In the model, parallel spins lie 79 meV per spin above this order, with the structure held.", "In the model this order is stable against every small turn, so no spiral, canting or other order lies lower.", "The remaining notes are on the crystal's structure and ground state.", "The crystal's relaxation began in space group P2_12_12_1 with 28 atoms in the primitive cell, and ended within 0.03 Å of the higher symmetry of space group Pnma."]}, "run_times": {"this_property": ["r²SCAN single point (28 atoms, 36 k-points, spin-polarised, light settings): 15 s on 16 vCPUs (AMD EPYC).", "r²SCAN single point with exchange couplings (28 atoms, 60 k-points, spin-polarised): 14 min on 16 vCPUs (AMD EPYC).", "UppASD, classical Heisenberg Monte Carlo temperature scan with the model's ground state and spin waves (4 spins and 232 couplings per cell, supercells of some thousands of spins): 32 s on 16 vCPUs (AMD EPYC).", "Together these used 3.9 vCPU-hours."]}}